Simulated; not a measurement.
{"formula": "TiGeO4", "space_group": "Cmmm", "property": "doping limits", "method": {"name": "r²SCAN supercells of the charged native defects, at one k-point, corrected for their size, and set against HSE06's band edges", "program": "VASP 6.6.1, with our DFT code for the band edges and the permittivity, and pydefect 0.10.1 for the correction", "known_error": "Where two crystals' limits differed by 0.75 eV or more, the one with the lower value had reached the higher measured carrier density in 26 of 26 p-type pairs, mostly against three oxides, and 36 of 47 n-type ones, and in wide gaps the limits can be too hopeful by 0.7 eV or more."}, "notes": ["The limits are from vacancies of Ti, Ge and O; interstitial Ti, Ge and O; the antisites O on Ti, O on Ge, Ti on O, Ge on O and Ge on Ti. Net charges are in brackets, with any spin. With its electrons paired, each is taken at its usual charges, or, if it has none, at growing charges of both signs, up to one that is too great for it, and beyond 4 only as far as its ions' full charges lead. Unpaired electrons are tried where one of those states has a level for them. A listed state needn't be the defect's stable one anywhere in the gap, and at a high charge may include carriers that the host traps beside it. The supercell has 78 atoms, and its images lie 9.5 Å apart. There, at one mean-value k-point, away from Γ, VASP relaxed 79 defect structures with PBEsol, and then, with r²SCAN, each defect's best at each charge that it held. A relaxation stops, often at its first step in the second functional, once it is predicted to gain under 4 meV more in the first or 8 meV in the second, and that gain is counted. One that runs out of steps may have up to 50 meV left. The size correction (after Kumagai and Oba) uses a static permittivity of 23 to 109 by axis.", "A limit is the Fermi level at which the first of these native defects costs nothing, and says nothing of whether a dopant dissolves or is shallow.", "The remaining notes are on the crystal's structure and ground state.", "The gap in r²SCAN is typically 20 to 30% too narrow, by our tests."], "caution": "Some of these results are doubtful; see the notes after them.", "values": {"host_band_gap_eV": 2.9, "p_type_limit_above_valence_band_eV": 0.99, "n_type_limit_below_conduction_band_eV": -0.61, "growth_for_these_limits": "the best for each doping", "are_only_lower_bounds": true}, "structure": {"cell": {"a": 6.384, "b": 6.42, "c": 2.894}, "sites": [["Ti", "2a", 0, 0, 0], ["Ge", "2c", 0.5, 0, 0.5], ["O", "4h", 0.2002, 0, 0.5], ["O", "4i", 0, 0.3098, 0]], "relaxed_in": "r²SCAN", "starting_structure": "a calculated one, made by putting other elements into a structure from the Materials Project or the Crystallography Open Database and relaxing it with the learned potential PET-OMat"}, "ground_state": {"method": "r²SCAN", "program": "our DFT code", "energy_above_hull_meV_per_atom": 15, "magnetic_order": "none"}, "notes_on_the_results": {"notes": ["Aligned by the mean electrostatic potential, HSE06's valence-band top lies 0.77 eV below r²SCAN's, and its conduction-band bottom 0.44 eV above r²SCAN's, whose gap is 1.68 eV with the supercell's settings. HSE06 can make a gap this wide too narrow, and both limits too hopeful. In our tests the limits were up to 0.7 eV too hopeful in main-group oxides and nitrides, and the gaps fell shortest in salts, while those of titanates and a tantalate were about right. The chemical potentials are bounded by the crystal's competing phases, calculated in our DFT code with r²SCAN at 0 K, and by O₂ at 1000 K and 1 bar, with free energies from CODATA and the NIST-JANAF tables. Any lower form of its own formula is ignored. These energies put the crystal 15 meV per atom above its competing phases of other formulas, which is within the functional's error, so it is taken as level with them, which narrows the chemical potentials' range or fixes them.", "p-type limit: 0.99 eV, counted from the valence-band top into the gap. With the Fermi level there, interstitial Ge (4+) costs nothing. This is with chemical potentials, counted from the elements at 0 K, of −7.78 eV for Ti, −3.25 eV for Ge and −1.10 eV for O, in equilibrium with O₂ gas at 1000 K and 1 bar, solid GeO₂ from the Materials Project and solid TiO₂ from the Materials Project.", "In that growth, with the Fermi level at the valence-band top, the formation energies, in the order in which the donors would pin it, are −3.95 eV for interstitial Ge (4+), −1.55 eV for the O vacancy (2+), −3.02 eV for interstitial Ti (4+), −3.79 eV for Ge on O (6+), −3.12 eV for Ti on O (6+), −2.49 eV for Ge on O (5+, spin 1/2), −2.12 eV for Ti on O (5+, spin 1/2), −1.43 eV for Ge on O (4+), −0.03 eV for Ti on O (4+), 2.49 eV for Ti on O (3+, spin 1/2) and 4.53 eV for Ti on O (2+). Interstitial Ge (4+) has 6 O at 1.79 to 1.92 Å.", "n-type limit: −0.61 eV, counted from the conduction-band bottom into the gap, and so inside the band. Only with the Fermi level there would the Ge vacancy (4−) cost nothing. In a gap this wide, the error in that edge leaves it open whether n-type doping is hindered. This is with chemical potentials, counted from the elements at 0 K, of −4.52 eV for Ti, 0.00 eV for Ge and −2.73 eV for O, in equilibrium with elemental Ge, solid GeO₂ from the Materials Project and solid TiO₂ from the Materials Project.", "In that growth, with the Fermi level at the conduction-band bottom, the formation energies, in the order in which the acceptors would pin it, are 2.43 eV for the Ge vacancy (4−), 3.41 eV for the Ti vacancy (4−), 6.92 eV for O on Ge (4−), 5.25 eV for the Ti vacancy (3−, spin 1/2), 8.69 eV for O on Ti (4−), 4.77 eV for interstitial O (2−), 9.27 eV for O on Ti (3−, spin 1/2), 10.29 eV for O on Ge (2−), 10.38 eV for O on Ti (2−), 5.53 eV for interstitial O (−, spin 1/2), 11.44 eV for O on Ge (−, spin 1/2) and 11.82 eV for O on Ti (−, spin 1/2). Around the Ge vacancy (4−), its 6 nearest O (at first 1.90 Å away) move about 0.15 Å outwards.", "O on Ti (2+), O on Ti (+), O on Ge (2+) and O on Ge (+) are left out, since each doesn't hold that charge here, and takes electrons from the valence band or from distant atoms. Interstitial Ge (2+), Ge on O (2+), O on Ti (6−), O on Ti (5−), O on Ge (6−), O on Ge (5−), Ti on O (2−), Ti on O (−), Ge on O (2−), Ge on O (−), Ge on Ti (2−) and Ge on Ti (−) are left out, since each doesn't hold that charge here, and gives electrons to the conduction band or to distant atoms. Whether a defect holds a charge was tested only in PBEsol or r²SCAN, so a state that is left out might be held with the Fermi level between r²SCAN's band edge and HSE06's. The n-type limit lies beyond r²SCAN's own band edge, so such a state could pin the Fermi level sooner. Ti on Ge wasn't calculated, being neutral at the ions' usual charges. But such an added ion may take another charge, so a limit may be too hopeful."]}, "run_times": {"this_property": ["Our DFT code, r²SCAN single point (6 atoms, 144 k-points): 5 s on 4 vCPUs (Intel Xeon 6975P-C).", "Our DFT code, HSE06 single point with band energies (6 atoms, 200 k-points, bands at 1 k-point): 20 s on 16 vCPUs (Intel Xeon).", "Our DFT code, r²SCAN single point with band energies (6 atoms, 432 k-points, bands at 4 k-points): 5 s on 4 vCPUs (AMD EPYC 9R45).", "Our DFT code, r²SCAN DFPT Γ-point phonons, permittivity and Born charges with their ground state (6 atoms, 252 k-points, further k-points of its own for the field's response): 43 s on 4 vCPUs (Intel Xeon 6975P-C).", "Our DFT code, r²SCAN DFPT Γ-point phonons with their ground state (6 atoms, 1,000 k-points): 91 s on 4 vCPUs (Intel Xeon Platinum 8488C).", "pydefect, finite-size charge corrections, 103 runs: 2 to 4 s each on 4 vCPUs, summing to 4.8 min.", "Its runs, timed or not, include those on the perfect crystal, and any on an element, but not those behind its hull of competing phases."]}}